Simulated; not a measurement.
{"formula": "Ti6VSn", "space_group": "Amm2", "property": "orbital make-up of the electronic states", "method": {"name": "r²SCAN, with Löwdin's projections of the states", "program": "our DFT code", "known_error": "In our tests on 61 crystals, our DFT code and VASP agreed within 0.05 eV on a centre and 1 point on a share nine times in ten, but another choice of orbitals often changes a share by 10 to 60% of itself, and typically moves a centre by 0.1 eV, or by 0.3 for an early metal's d and 0.7 for a metal's p."}, "notes": ["Our DFT code projects the states on free atoms' orbitals, made orthogonal by Löwdin's method, and our own script averages over energy, so counts and shares are approximate.", "A shell's centre is the mean energy of the middle 80% of its filled states, over all its element's atoms, and its marks are the means around their 10% and 90% points. Its count includes its share of the bonds, so a formally empty shell has one too.", "Energies are from the Fermi level, and states are counted down to −17 eV. A shell may have gaps between its marks, so its centre is a mean and needn't be a level. Weight in a distant band can pull a mark far out, and the centre too.", "Densities of states are of both spins, and are converged to about 5%, except beside narrow peaks and in dips. Those at the Fermi level are averaged over about 0.1 eV, so beside a steep edge they take in its tail.", "The rest of the states lies in shells that aren't named, such as most elements' outer s, or in no orbital, as between the atoms. Most metals' empty p shells aren't projected on, so their neighbours' counts and shares take in part of that weight.", "These states are calculated without spin–orbit coupling, which would split Sn 5p.", "The remaining notes are on the crystal's structure and ground state.", "r²SCAN can give a metal moments that are too large, or that the real one lacks, and can choose the wrong order."], "caution": "The crystal's structure or ground state is in some doubt; see the notes after the results.", "structure": {"cell": {"a": 4.721, "b": 5.673, "c": 10.525}, "sites": [["Ti", "2a", 0, 0, 0], ["Ti", "2b", 0.5, 0, 0.3633], ["Ti", "4d", 0, 0.2424, 0.2488], ["Ti", "4e", 0.5, 0.245, 0.1036], ["V", "2a", 0, 0, 0.5136], ["Sn", "2b", 0.5, 0, 0.8477]], "relaxed_in": "r²SCAN", "starting_structure": "a calculated one from the Alexandria database"}, "values": {"filled_shells": {"Ti 3d": {"electrons_per_atom": 2.9, "centre_eV": -1.37, "lower_mark_eV": -3.0, "upper_mark_eV": -0.3}, "V 3d": {"electrons_per_atom": 3.8, "centre_eV": -1.4, "lower_mark_eV": -2.5, "upper_mark_eV": -0.6}, "Sn 5s": {"electrons_per_atom": 1.4, "centre_eV": -8.41, "lower_mark_eV": -9.0, "upper_mark_eV": -5.3}, "Sn 5p": {"electrons_per_atom": 3.3, "centre_eV": -3.25, "lower_mark_eV": -4.8, "upper_mark_eV": -1.2}}, "states_at_the_fermi_level_per_eV_per_atom": 0.89, "mean_states_per_eV_per_atom_in_ranges_from_the_fermi_level": {"−1.5 to 0 eV": 1.24, "−0.3 to 0 eV": 0.79, "0 to 0.3 eV": 1.01, "0 to 1.5 eV": 1.32}, "shares_at_the_fermi_level_percent": {"Ti 3d": 82, "V 3d": 6, "Sn 5p": 2, "the rest": 9}, "states_at_the_fermi_level_per_eV_per_atom_of_its_element": {"Ti 3d": 0.97, "V 3d": 0.45, "Sn 5s": 0.01, "Sn 5p": 0.13}}, "ground_state": {"method": "r²SCAN", "program": "our DFT code", "energy_above_hull_meV_per_atom": 67, "magnetic_order": "ferrimagnetic", "kind_of_order_is_decided_in_this_method": false}, "notes_on_the_results": {"notes": ["Within 1.5 eV of the Fermi level the density of states, per eV and atom and averaged over about 0.1 eV, is highest (1.68) at the upper end of that range. Within 1.5 eV of the Fermi level it is lowest (0.78) at −0.15 eV.", "The remaining notes are on the crystal's structure and ground state.", "The crystal's relaxation began in space group P-6m2 with 8 atoms in the primitive cell, and didn't keep that symmetry.", "The magnetic order is undecided, since the lowest states are too close to rank with confidence."]}, "run_times": {"this_property": ["Our DFT code, r²SCAN single point with density of states (32 atoms, 144 k-points, 672-point k-mesh for the density of states, spin-polarised): 14 min on 16 vCPUs (AMD EPYC)."]}}